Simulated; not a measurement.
{"formula": "Tl2ReBr6", "space_group": "Fm-3m", "property": "Bader charges", "method": {"name": "r²SCAN+rVV10, with Bader's analysis of the density", "program": "our DFT code", "known_error": "In our tests on over 100 crystals, our DFT code's and VASP's mean charges of an element differed by 0.01 e in the median, and by about 0.3 e at most, in perchlorates, where our DFT code's match a calculation with all the electrons."}, "notes": ["A Bader charge is not an oxidation state: in a salt it's usually smaller, and in an alloy it also counts how the atoms share the space.", "Our own script averages the atoms' charges, and gives any maximum of the density on a bond between two like atoms of a non-metal or metalloid to those atoms.", "The values leave out spin–orbit coupling.", "The remaining notes are on the crystal's structure and ground state.", "Without a U, the gap in r²SCAN+rVV10 of a compound with moments on an open d shell can be several times too narrow.", "The magnetic orders were compared without spin–orbit coupling, which is strong on Re, and can change which is lowest.", "r²SCAN+rVV10 can choose the wrong magnetic order, or give one to a crystal that really has none."], "caution": "The crystal's structure or ground state is in some doubt; see the notes after the results.", "structure": {"cell": {"a": 10.238}, "sites": [["Tl", "8c", 0.25, 0.25, 0.25], ["Re", "4a", 0, 0, 0], ["Br", "24e", 0.2447, 0, 0]], "relaxed_in": "r²SCAN+rVV10", "starting_structure": "a calculated one, made by putting other elements into a structure from the Materials Project or the Crystallography Open Database and relaxing it with the learned potential PET-OMat"}, "values": {"mean_charges_e": {"Tl": 0.75, "Re": 1.48, "Br": -0.5}, "mean_basin_volumes_Å3": {"Tl": 31.1, "Re": 14.6, "Br": 31.9}}, "ground_state": {"method": "r²SCAN+rVV10", "program": "our DFT code", "energy_above_hull_meV_per_atom": 0, "magnetic_order": "antiferromagnetic"}, "notes_on_the_results": {"notes": ["The remaining notes are on the crystal's structure and ground state.", "In its magnetic order, a distortion strains the crystal by up to 0.3%, which is averaged out in the structure that is given."]}, "run_times": {"this_property": ["Our DFT code, r²SCAN+rVV10 single point with Bader charges (18 atoms, 108 k-points, spin-polarised): 21 s on 16 vCPUs (AMD EPYC)."]}}